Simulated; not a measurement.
{"formula": "C17H12O5", "space_group": "P-1", "property": "electric field gradients and quadrupole couplings", "method": {"name": "r²SCAN+rVV10", "program": "dft", "known_error": "In our tests on 74 crystals, 83 quadrupole couplings of various elements lay typically 10% from the measured ones, and within 25% four times in five, though small ones can be far off."}, "notes": ["The gradients are for atoms at rest. Vzz is the tensor's principal value of largest size. A coupling is the size of eQVzz/h, for the isotope's tabulated quadrupole moment Q (Stone, IAEA, INDC(NDS)-0833, 2021). A site's number counts its element's sites in the structure's order.", "Our tests had no ²H. Where water or a CH₃, NH₃ or NH₄ group turns, a measured coupling is an average, and can be far smaller.", "The remaining notes are on the crystal's structure and ground state.", "In a crystal of molecules, the gap in r²SCAN+rVV10 was typically 35 to 45% narrower than by G₀W₀ in our tests."], "caution": "The crystal's structure or ground state is in some doubt; see the notes after the results.", "structure": {"cell": {"a": 3.962, "b": 10.691, "c": 15.124, "alpha": 86.05, "beta": 83.13, "gamma": 84.03}, "sites": [["C", "2i", -0.006, 0.3467, 0.1391], ["C", "2i", 0.0724, 0.7823, 0.8438], ["C", "2i", 0.061, 0.0044, 0.1063], ["C", "2i", 0.1081, 0.5581, 0.7221], ["C", "2i", 0.1007, 0.1324, 0.0959], ["C", "2i", 0.1558, 0.039, 0.8224], ["C", "2i", 0.2109, 0.3842, 0.0686], ["C", "2i", 0.2437, 0.4389, 0.5893], ["C", "2i", 0.2854, 0.448, 0.6787], ["C", "2i", 0.2921, 0.8287, 0.7722], ["C", "2i", 0.2956, 0.8728, 0.5451], ["C", "2i", 0.3313, 0.9559, 0.7613], ["C", "2i", 0.3744, 0.7518, 0.3234], ["C", "2i", 0.3885, 0.3364, 0.5425], ["C", "2i", 0.3855, 0.2947, 0.0081], ["C", "2i", 0.4198, 0.7601, 0.4132], ["C", "2i", 0.4802, 0.3512, 0.7225], ["H", "2i", 0.0936, 0.515, 0.557], ["H", "2i", 0.1583, 0.9623, 0.5636], ["H", "2i", 0.191, 0.1386, 0.8149], ["H", "2i", 0.2033, 0.941, 0.0595], ["H", "2i", 0.1799, 0.7953, 0.5844], ["H", "2i", 0.2192, 0.8269, 0.2913], ["H", "2i", 0.2622, 0.4821, 0.0573], ["H", "2i", 0.3528, 0.3325, 0.4729], ["H", "2i", 0.4373, 0.7634, 0.7272], ["H", "2i", 0.5047, 0.9906, 0.7063], ["H", "2i", 0.484, 0.6436, 0.2079], ["H", "2i", 0.5629, 0.8716, 0.5569], ["O", "2i", 0.0853, 0.3622, 0.3116], ["O", "2i", 0.1778, 0.5612, 0.8086], ["O", "2i", 0.2676, 0.8645, 0.4522], ["O", "2i", 0.3171, 0.1707, 0.0248], ["O", "2i", 0.4073, 0.6832, 0.0556]], "relaxed_in": "r²SCAN+rVV10", "starting_structure": "a measured one from the Crystallography Open Database"}, "values": {"sites": {"C1": {"Vzz_1e21_V_per_m2": -4.11, "asymmetry": 0.17}, "C2": {"Vzz_1e21_V_per_m2": 1.6, "asymmetry": 0.57}, "C3": {"Vzz_1e21_V_per_m2": 2.53, "asymmetry": 0.34}, "C4": {"Vzz_1e21_V_per_m2": -3.96, "asymmetry": 0.53}, "C5": {"Vzz_1e21_V_per_m2": -3.75, "asymmetry": 0.36}, "C6": {"Vzz_1e21_V_per_m2": 3.39, "asymmetry": 0.02}, "C7": {"Vzz_1e21_V_per_m2": 1.67, "asymmetry": 0.78}, "C8": {"Vzz_1e21_V_per_m2": 3.49, "asymmetry": 0.03}, "C9": {"Vzz_1e21_V_per_m2": -1.52, "asymmetry": 0.76}, "C10": {"Vzz_1e21_V_per_m2": 3.11, "asymmetry": 0.32}, "C11": {"Vzz_1e21_V_per_m2": 4.71, "asymmetry": 0.11}, "C12": {"Vzz_1e21_V_per_m2": 2.66, "asymmetry": 0.11}, "C13": {"Vzz_1e21_V_per_m2": 2.12, "asymmetry": 0.36}, "C14": {"Vzz_1e21_V_per_m2": 1.94, "asymmetry": 0.3}, "C15": {"Vzz_1e21_V_per_m2": -3.68, "asymmetry": 0.33}, "C16": {"Vzz_1e21_V_per_m2": -3.78, "asymmetry": 0.08}, "C17": {"Vzz_1e21_V_per_m2": 3.55, "asymmetry": 0.17}, "H1": {"Vzz_1e21_V_per_m2": 2.91, "asymmetry": 0.05, "isotope": "2H", "quadrupole_coupling_size_MHz": 0.201, "highest_NQR_line_MHz": 0.154}, "H2": {"Vzz_1e21_V_per_m2": 2.71, "asymmetry": 0.1, "isotope": "2H", "quadrupole_coupling_size_MHz": 0.187, "highest_NQR_line_MHz": 0.145}, "H3": {"Vzz_1e21_V_per_m2": 2.85, "asymmetry": 0.04, "isotope": "2H", "quadrupole_coupling_size_MHz": 0.197, "highest_NQR_line_MHz": 0.15}, "H4": {"Vzz_1e21_V_per_m2": 2.84, "asymmetry": 0.06, "isotope": "2H", "quadrupole_coupling_size_MHz": 0.196, "highest_NQR_line_MHz": 0.15}, "H5": {"Vzz_1e21_V_per_m2": 2.61, "asymmetry": 0.08, "isotope": "2H", "quadrupole_coupling_size_MHz": 0.181, "highest_NQR_line_MHz": 0.139}, "H6": {"Vzz_1e21_V_per_m2": 2.87, "asymmetry": 0.07, "isotope": "2H", "quadrupole_coupling_size_MHz": 0.198, "highest_NQR_line_MHz": 0.152}, "H7": {"Vzz_1e21_V_per_m2": 2.7, "asymmetry": 0.09, "isotope": "2H", "quadrupole_coupling_size_MHz": 0.186, "highest_NQR_line_MHz": 0.144}, "H8": {"Vzz_1e21_V_per_m2": 2.84, "asymmetry": 0.09, "isotope": "2H", "quadrupole_coupling_size_MHz": 0.197, "highest_NQR_line_MHz": 0.152}, "H9": {"Vzz_1e21_V_per_m2": 2.82, "asymmetry": 0.08, "isotope": "2H", "quadrupole_coupling_size_MHz": 0.195, "highest_NQR_line_MHz": 0.15}, "H10": {"Vzz_1e21_V_per_m2": 2.88, "asymmetry": 0.07, "isotope": "2H", "quadrupole_coupling_size_MHz": 0.199, "highest_NQR_line_MHz": 0.153}, "H11": {"Vzz_1e21_V_per_m2": 2.73, "asymmetry": 0.04, "isotope": "2H", "quadrupole_coupling_size_MHz": 0.189, "highest_NQR_line_MHz": 0.144}, "H12": {"Vzz_1e21_V_per_m2": 2.71, "asymmetry": 0.09, "isotope": "2H", "quadrupole_coupling_size_MHz": 0.187, "highest_NQR_line_MHz": 0.144}, "O1": {"Vzz_1e21_V_per_m2": -14.3, "asymmetry": 0.09, "Vzz_axis": "at 88° to its shortest bond (to C)", "isotope": "17O", "quadrupole_coupling_size_MHz": 8.88, "highest_NQR_line_MHz": 2.66}, "O2": {"Vzz_1e21_V_per_m2": 16.6, "asymmetry": 0.53, "Vzz_axis": "at 28° to its shortest bond (to C)", "isotope": "17O", "quadrupole_coupling_size_MHz": 10.3, "highest_NQR_line_MHz": 2.94}, "O3": {"Vzz_1e21_V_per_m2": 16.9, "asymmetry": 0.65, "Vzz_axis": "at 31° to its shortest bond (to C)", "isotope": "17O", "quadrupole_coupling_size_MHz": 10.4, "highest_NQR_line_MHz": 2.93}, "O4": {"Vzz_1e21_V_per_m2": 15.1, "asymmetry": 0.12, "Vzz_axis": "at 26° to its shortest bond (to C)", "isotope": "17O", "quadrupole_coupling_size_MHz": 9.36, "highest_NQR_line_MHz": 2.8}, "O5": {"Vzz_1e21_V_per_m2": -14.0, "asymmetry": 0.18, "Vzz_axis": "at 89° to its shortest bond (to C)", "isotope": "17O", "quadrupole_coupling_size_MHz": 8.66, "highest_NQR_line_MHz": 2.58}}}, "ground_state": {"method": "r²SCAN+rVV10", "program": "dft", "energy_above_hull_meV_per_atom": 240, "magnetic_order": "none"}, "notes_on_the_results": {"notes": ["By Löwdin's projections, O2's p orbital along the axis of Vzz holds 1.27 electrons, and the two across it 1.71 each on average; O3's p orbital along the axis of Vzz holds 1.26 electrons, and the two across it 1.72 each on average; O4's p orbital along the axis of Vzz holds 1.27 electrons, and the two across it 1.69 each on average. These counts move charge from anions to cations, so they compare only between sites with like neighbours, and to about 0.03 electron. In our tests such counts followed large changes of a gradient, but not always those of about 10%.", "The remaining notes are on the crystal's structure and ground state.", "Its volume ends 8% smaller and its cell's a ends 9% shorter than in the measured structure from which it began. The calculation leaves out thermal and zero-point expansion."]}, "run_times": {"this_property": ["r²SCAN+rVV10 single point with electric field gradients (68 atoms, 64 k-points): 51 s on 16 vCPUs (Intel Xeon).", "r²SCAN+rVV10 single point (68 atoms, 64 k-points): 31 s on 16 vCPUs (AMD EPYC).", "Together these used 22 vCPU-minutes."]}}